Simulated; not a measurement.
{"formula": "RbEuAsS3", "space_group": "P2_1/c", "property": "orbital make-up of the electronic states", "method": {"name": "r²SCAN+rVV10, with Löwdin's projections of the states", "program": "our DFT code", "known_error": "In our tests on 61 crystals, our DFT code and VASP agreed within 0.05 eV on a centre and 1 point on a share nine times in ten, but another choice of orbitals often changes a share by 10 to 60% of itself, and typically moves a centre by 0.1 eV, or by 0.3 for an early metal's d and 0.7 for a metal's p."}, "notes": ["Our DFT code projects the states on free atoms' orbitals, made orthogonal by Löwdin's method, and our own script averages over energy, so counts and shares are approximate.", "A shell's centre is the mean energy of the middle 80% of its filled states, over all its element's atoms, and its marks are the means around their 10% and 90% points. Its count includes its share of the bonds, so a formally empty shell has one too.", "Energies are from the valence-band top, and states are counted down to −12 eV, or −17 for Rb 4p, Eu 5d, As 4s, As 4p and S 3p. A shell may have gaps between its marks, so its centre is a mean and needn't be a level. Weight in a distant band can pull a mark far out, and the centre too.", "The shares of the highest filled and the lowest empty state are means over any states that are degenerate with them. Those within 0.3 eV can differ, since a flatter band nearby can outweigh that state.", "The rest of the states lies in shells that aren't named, such as most elements' outer s, or in no orbital, as between the atoms. Most metals' empty p shells aren't projected on, so their neighbours' counts and shares take in part of that weight.", "The d shell of Eu is wide enough to take in part of the neighbours' states, so its weight in the filled states can be too high.", "These states are calculated without spin–orbit coupling, which would split Eu 4f and Rb 4p.", "The remaining notes are on the crystal's structure and ground state.", "r²SCAN can make the volume of a compound of divalent Eu 5% too small.", "r²SCAN puts europium's filled 4f states too high, so the real gap may be much wider than r²SCAN's.", "r²SCAN+rVV10 can choose the wrong magnetic order, or give one to a crystal that really has none."], "caution": "The crystal's structure or ground state is in some doubt; see the notes after the results.", "values": {"filled_shells": {"Rb 4p": {"electrons_per_atom": 6.0, "centre_eV": -12.37, "lower_mark_eV": -12.5, "upper_mark_eV": -12.3}, "Eu 5d": {"electrons_per_atom": 1.4, "centre_eV": null, "lower_mark_eV": null, "upper_mark_eV": -2.7}, "Eu 4f": {"electrons_per_atom": 6.9, "centre_eV": -0.11, "lower_mark_eV": -0.2, "upper_mark_eV": 0.0}, "As 4s": {"electrons_per_atom": 1.7, "centre_eV": -12.31, "lower_mark_eV": -16.3, "upper_mark_eV": -4.8}, "As 4p": {"electrons_per_atom": 2.8, "centre_eV": null, "lower_mark_eV": null, "upper_mark_eV": -3.0}, "S 3p": {"electrons_per_atom": 4.7, "centre_eV": -4.0, "lower_mark_eV": -6.5, "upper_mark_eV": -2.6}}, "shares_within_0.3_eV_of_the_valence_band_top_percent": {"Eu 4f": 97, "S 3p": 1, "Eu 5d": 1}, "shares_within_0.3_eV_of_the_conduction_band_bottom_percent": {"S 3p": 27, "As 4p": 25, "Eu 5d": 20, "As 4s": 9, "Eu 4f": 4, "the rest": 15}, "shares_of_the_highest_filled_state_percent": {"Eu 4f": 96, "S 3p": 4}, "shares_of_the_lowest_empty_state_percent": {"S 3p": 25, "Eu 5d": 24, "As 4p": 21, "As 4s": 9, "Eu 4f": 9, "the rest": 13}, "other_spins_edge_below_the_valence_band_top_eV": 2.0, "other_spins_edge_above_the_conduction_band_bottom_eV": 0.07, "top_and_bottom_have_opposite_spins": false}, "structure": {"cell": {"a": 9.066, "b": 8.265, "c": 8.678, "beta": 105.01}, "sites": [["Rb", "4e", 0.0928, 0.0725, 0.2245], ["Eu", "4e", 0.4352, 0.7175, 0.467], ["As", "4e", 0.2742, 0.0499, 0.6455], ["S", "4e", 0.166, 0.6907, 0.072], ["S", "4e", 0.2521, 0.0859, 0.8946], ["S", "4e", 0.4708, 0.0181, 0.2821]], "relaxed_in": "r²SCAN+rVV10", "starting_structure": "a measured one from the Crystallography Open Database"}, "ground_state": {"method": "r²SCAN+rVV10", "program": "our DFT code", "energy_above_hull_meV_per_atom": 12, "magnetic_order": "ferromagnetic", "kind_of_order_is_decided_in_this_method": false}, "notes_on_the_results": {"notes": ["Part of Eu 5d lies far down, among the s bands, which pull its lower mark down to −14.6 eV, and can pull its centre too, which comes out at −6.20 eV, so neither is given as a value.", "Part of As 4p lies far down, among the s bands, which pull its lower mark down to −13.9 eV, and can pull its centre too, which comes out at −6.35 eV, so neither is given as a value.", "The highest energy at which Rb 4p holds most of the states is −12.19 eV, and the next band begins 1.35 eV above that.", "The remaining notes are on the crystal's structure and ground state.", "The magnetic order is undecided, since the lowest states are too close to rank with confidence."]}, "run_times": {"this_property": ["Our DFT code, r²SCAN+rVV10 single point with density of states (24 atoms, 4×4×4 k-mesh, 7×7×7 k-mesh for the density of states, spin-polarised): 4.5 min on 16 vCPUs (AMD EPYC)."]}}